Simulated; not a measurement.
{"material": "Ag(001) on NiGe(210) (MnP structure)", "family": "metal films on silicides and a germanide", "design": {"metal": "Ag(001)", "substrate": "NiGe(210)"}, "interface": "Ag(001) on NiGe(210) (MnP structure)", "metal_structure": "fcc", "model": "A clean film on a clean face, at 0 K. It is strained to a common cell with at least six of its atoms to a layer, and never to a smaller one or a multiple of that, even where the two lattices match, so it usually meets the face at many different sites. The work of adhesion is the work to part them, or twice the metal's surface energy if that is less. The contact angle follows from it by the Young–Dupré equation.", "method": "r²SCAN+rVV10 with PAW at 450 eV, in the DFT code. The learned potential PET-MAD searched for the face's reconstruction and the film's placing, and DFT relaxed the lowest that it found, with the ceramic's lower half held and the film's outer layers rigid. There is no dipole correction. Each material's crystal and surface energy, and an insulator's band edges, were calculated once beforehand, and aren't among this design's timed runs.", "check_against_measurements": {"summary": "No measurement of wetting was found for these crystals, so the values are unchecked. On insulating oxides and halides, the same method's changes were 0.73 J/m² off, against 0.84 for predicting none.", "properties": {}}, "work_of_adhesion_J_per_m2": 1.88, "work_to_part_J_per_m2": 1.88, "work_to_part_before_sides_relax_J_per_m2": 2.13, "work_to_part_by_PET_MAD_J_per_m2": 1.41, "given_back_as_sides_relax_J_per_m2": {"film": 0.17, "ceramic": 0.08}, "contact_angle_degrees": 63, "metal_surface_energy_J_per_m2": 1.29, "ceramic_surface_energy_mean_of_both_faces_J_per_m2": 1.72, "first_layer_above_highest_ceramic_atom_angstrom": 1.8, "first_layer_to_nearest_ceramic_atom": {"Ag–Ge": {"least_angstrom": 2.48, "mean_angstrom": 2.66, "film_atoms": 6, "film_atoms_near_the_least": 5, "near_means_within_angstrom": 0.35}, "Ag–Ni": {"least_angstrom": 2.59, "mean_angstrom": 2.8, "film_atoms": 6, "film_atoms_near_the_least": 5, "near_means_within_angstrom": 0.35}}, "in_the_top_angstrom_of_a_cell_of_the_bare_face": "2 Ge and 2 Ni", "area_angstrom2": 50.2, "film_principal_strains": [0.0034, 0.0032], "angle_as_laid_between_film_shortest_in_plane_bond_and_face_shortest_repeat_degrees": 0.0, "k_mesh": [5, 3, 1], "crystals": ["NiGe is indexed in Pnma, with a = 5.301 Å, b = 3.433 Å, c = 5.782 Å, as DFT relaxed it. It started from the Crystallography Open Database's entry 9008935, which PET-MAD relaxed first."], "structure_relaxed_by_PET_MAD": {"cell_angstrom": [[0.0, 5.782, 0.0], [-8.674, 0.0, 0.0], [0.0, 0.0, 26.829]], "elements": ["Ge", "Ge", "Ni", "Ni", "Ni", "Ni", "Ge", "Ge", "Ge", "Ge", "Ni", "Ni", "Ni", "Ni", "Ge", "Ge", "Ge", "Ge", "Ni", "Ni", "Ni", "Ni", "Ge", "Ge", "Ge", "Ge", "Ni", "Ni", "Ni", "Ni", "Ge", "Ge", "Ag", "Ag", "Ag", "Ag", "Ag", "Ag", "Ag", "Ag", "Ag", "Ag", "Ag", "Ag", "Ag", "Ag", "Ag", "Ag", "Ag", "Ag", "Ag", "Ag", "Ag", "Ag", "Ag", "Ag"], "positions_angstrom": [[-2.735, 2.131, 5.501], [-7.071, 0.762, 5.5], [-4.778, 1.052, 5.89], [-0.441, 1.838, 5.889], [-6.066, 4.835, 6.836], [-1.729, 3.838, 6.836], [-8.047, 3.65, 6.747], [-3.71, 5.022, 6.747], [-5.585, 2.498, 7.448], [-1.247, 0.392, 7.448], [-7.528, 1.122, 7.849], [-3.192, 1.768, 7.849], [-0.14, 4.674, 8.862], [-4.478, 3.999, 8.862], [-2.131, 3.388, 9.092], [-6.468, 5.285, 9.092], [-8.194, 2.456, 9.608], [-3.881, 0.455, 9.605], [-1.497, 1.122, 9.761], [-5.852, 1.782, 9.819], [-2.829, 4.636, 10.882], [-7.158, 4.047, 10.936], [-4.831, 3.323, 11.264], [-0.466, 5.405, 11.205], [-2.292, 2.216, 11.821], [-6.628, 0.631, 11.93], [-4.291, 1.044, 11.903], [-8.611, 1.877, 11.902], [-5.533, 4.688, 13.036], [-1.247, 3.966, 12.836], [-7.653, 3.605, 13.208], [-3.162, 5.206, 13.131], [-4.255, 6.224, 15.129], [-1.197, 5.687, 14.952], [-7.045, 5.889, 14.949], [-3.587, 8.968, 14.828], [-0.742, 8.497, 15.074], [-6.353, 8.674, 15.217], [-5.275, 7.375, 17.347], [-2.402, 7.312, 17.092], [0.51, 7.244, 17.197], [-5.253, 4.5, 17.208], [-2.387, 4.408, 17.198], [0.497, 4.383, 17.165], [-3.828, 5.88, 19.291], [-0.936, 5.88, 19.291], [-6.719, 5.88, 19.291], [-3.828, 8.771, 19.291], [-0.936, 8.771, 19.291], [-6.719, 8.771, 19.291], [-5.273, 7.325, 21.329], [-2.382, 7.325, 21.329], [0.51, 7.325, 21.329], [-5.273, 4.434, 21.329], [-2.382, 4.434, 21.329], [0.51, 4.434, 21.329]]}, "structure_relaxed_by_DFT": {"cell_angstrom": [[0.0, 5.782, 0.0], [-8.674, 0.0, 0.0], [0.0, 0.0, 26.829]], "elements": ["Ge", "Ge", "Ni", "Ni", "Ni", "Ni", "Ge", "Ge", "Ge", "Ge", "Ni", "Ni", "Ni", "Ni", "Ge", "Ge", "Ge", "Ge", "Ni", "Ni", "Ni", "Ni", "Ge", "Ge", "Ge", "Ge", "Ni", "Ni", "Ni", "Ni", "Ge", "Ge", "Ag", "Ag", "Ag", "Ag", "Ag", "Ag", "Ag", "Ag", "Ag", "Ag", "Ag", "Ag", "Ag", "Ag", "Ag", "Ag", "Ag", "Ag", "Ag", "Ag", "Ag", "Ag", "Ag", "Ag"], "positions_angstrom": [[-2.735, 2.131, 5.501], [-7.071, 0.762, 5.5], [-4.778, 1.052, 5.89], [-0.441, 1.838, 5.889], [-6.066, 4.835, 6.836], [-1.729, 3.838, 6.836], [-8.047, 3.65, 6.747], [-3.71, 5.022, 6.747], [-5.585, 2.498, 7.448], [-1.247, 0.392, 7.448], [-7.528, 1.122, 7.849], [-3.192, 1.768, 7.849], [-0.14, 4.674, 8.862], [-4.478, 3.999, 8.862], [-2.131, 3.388, 9.092], [-6.468, 5.285, 9.092], [-8.213, 2.458, 9.592], [-3.903, 0.455, 9.589], [-1.508, 1.111, 9.768], [-5.86, 1.793, 9.83], [-2.831, 4.644, 10.848], [-7.15, 4.032, 10.911], [-4.818, 3.315, 11.277], [-0.45, 5.413, 11.208], [-2.321, 2.215, 11.814], [-6.654, 0.637, 11.922], [-4.31, 1.016, 11.889], [-8.632, 1.901, 11.887], [-5.565, 4.68, 13.014], [-1.274, 3.98, 12.803], [-7.698, 3.664, 13.176], [-3.208, 5.141, 13.093], [-4.292, 6.266, 15.018], [-1.208, 5.715, 14.888], [-7.074, 5.882, 14.881], [-3.647, 8.998, 14.878], [-0.797, 8.517, 15.022], [-6.404, 8.629, 15.146], [-5.289, 7.354, 17.241], [-2.418, 7.311, 17.001], [0.493, 7.236, 17.09], [-5.25, 4.487, 17.076], [-2.37, 4.418, 17.107], [0.502, 4.377, 17.064], [-3.828, 5.87, 19.142], [-0.936, 5.87, 19.142], [-6.719, 5.87, 19.142], [-3.828, 8.761, 19.142], [-0.936, 8.761, 19.142], [-6.719, 8.761, 19.142], [-5.274, 7.316, 21.179], [-2.382, 7.316, 21.179], [0.509, 7.316, 21.179], [-5.274, 4.425, 21.179], [-2.382, 4.425, 21.179], [0.509, 4.425, 21.179]]}, "run_times": ["search of a film's placings with PET-MAD (56 atoms): 32 s on 16 vCPUs (AMD EPYC).", "r²SCAN+rVV10 relaxation of a slab, 5 runs (24 to 56 atoms): 29 to 148 s each on 16 vCPUs (AMD EPYC, Intel Xeon)."]}